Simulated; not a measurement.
{"step": "SiCl* + H* → HCl* + Si*", "face": "CoSi₂(111)", "about": "Part of a network of reactions for the thermal atomic layer deposition of CoSi2 on itself. The slab was cut from the crystal at rev-vdW-DF2's lattice (a = 5.349 Å), and is 10.7 Å thick, with its lowest 50% of atoms held and Si outermost. In rev-vdW-DF2 it had the lowest surface energy of 18 endings of 9 low-index faces that aren't polar, each in its smallest cell, at chemical potentials midway between those of the film's equilibria with its two neighbouring solids. In rev-vdW-DF2's tests of this slab with Cl, CO and an adatom, a finer k-mesh than the energies' moved an energy of adsorption by up to 0.02 eV (1.6%), a wider cell (where the site was the same) by 0.01 eV (1.2%), and more held layers by 0.09 eV (7.5%), where the percentages are of those energies' mean size.", "method": "Plane-wave PAW DFT in our DFT code. rev-vdW-DF2 made the structures and vibrations, from starts that learned potentials proposed, and r²SCAN+rVV10, optB88-vdW and RPBE are single points on those structures. optB88-vdW is close kin to rev-vdW-DF2, so their agreement shows little, and RPBE has no dispersion, so it binds large fragments too weakly. A star marks what is adsorbed. Each fragment is alone in its cell on a clean face, where a film that grows is crowded and rough. Energies are electronic, with no zero-point energy unless they say so. The slab is Co36Si72, with its lowest 54 atoms held, in a cell of 1.12 nm² by 27.5 Å, with a dipole correction. Its k-mesh is 2×2 shifted for structures and 3×3 shifted for energies, which are extrapolated from a Gaussian smearing of 0.2 eV. Each energy had a search for lower electronic states. rev-vdW-DF2's also tested for a magnet, and the other methods have spin only where it found one. Wavenumbers are with the slab held still, so by the reduced mass the stretch of a bond to one of its atoms is too low, by up to about half where that atom is much the lighter. Reactants and products are each at their lowest found, and apart, from runs that aren't among those timed here. Atoms count as bonded within 1.22 times the sum of their covalent radii plus 0.1 Å, and hollows of different stacking aren't told apart.", "search": "The learned potential PET-MAD began 18 scans and 40 guesses with the bonds half made, and refined the lowest, which it also tried at 24 other places. Another learned potential climbed from 32 copies of the lowest tops. DFT tried 2 of the lowest paths, and a lower one may exist. Moves between sites and conformers are taken to be faster than the step. One calculator jumped between all these structures, which is the likely cause of any warning on its trajectory's energy.", "known_errors": ["Against 15 barriers of small molecules on Ru, Rh, Ir and NiAl, derived from measurements (three are those of functionals that match molecular beams, one of them RPBE), the mean absolute error was 0.41 eV (46% of the mean size) in rev-vdW-DF2, 0.50 (55%) in r²SCAN+rVV10, 0.35 (39%) in optB88-vdW and 0.16 (18%) in RPBE. On average rev-vdW-DF2 put the 7 from the gas 0.56 eV (77%) too low, the 5 splittings on the surface 0.29 eV (31%) too low and the 3 recombinations 0.28 eV (22%) too high. In rev-vdW-DF2, 29 differences between them of over 0.2 eV (0.87 on average) were 58% off, and 86% had the right sign. So rev-vdW-DF2 missed our pass mark (0.2 eV and 25%, with differences under 50% off and 85% right in sign). RPBE met it. Trends between faces are barely tested. No measured case had a halogen, a precursor or a large ligand, or was on Mo or a silicide.", "A random 162 steps were searched again on PET-MAD alone, about three times as hard and from another seed. In rev-vdW-DF2 its top was over 0.1 eV lower (about 14% of a typical barrier) in 24, and that much higher in 11. Only 10 of the lower ones were converged saddles that lead to the products, and those were at most 0.5 eV lower.", "As a test of the program alone, VASP made r²SCAN+rVV10 single points on the same structures for 1099 steps of smaller fragments without spin. Its barriers differed from our DFT code's by a mean 0.004 eV (0.6% of their mean size), and by at most 0.03."], "outcome": "The top is a saddle that was converged on DFT's forces, with a negative curvature along its mode. DFT relaxations from its two sides gave the structures before and after it. Those could stop at 0.05 eV/Å, so either may be a shelf and no true minimum.", "top_above_the_reactants_eV": {"rev-vdW-DF2": 1.77, "r²SCAN+rVV10": 2.3, "optB88-vdW": 1.71, "RPBE": 1.95, "range": "0.59 eV, 31% of their mean size (0.59 eV without RPBE)"}, "reaction_energy_eV": {"rev-vdW-DF2": 1.33, "r²SCAN+rVV10": 1.76, "optB88-vdW": 1.26, "RPBE": 1.3, "range": "0.50 eV, 35% of their mean size (0.50 eV without RPBE)", "signs": "agree"}, "rates": {"about": "By transition-state theory, at kT/h over the highest in free energy of the top and the two sides, with no tunnelling, diffusion or count of equivalent paths. Where two fragments meet, a constant is per site, and is to be multiplied by both coverages. The adsorbate's atoms vibrate harmonically on a rigid slab, with imaginary modes and those under 50 cm⁻¹ raised to that, which understates the entropy of what is loosely bound.", "°C": [200, 300, 400], "forward": {"rev-vdW-DF2_zero_point_change_to_the_top_eV": -0.12, "rev-vdW-DF2_prefactor_over_the_top_at_300_°C_per_s": "4.2e+13", "log10_rate_constant_per_s": {"rev-vdW-DF2": [-4.0, -0.9, 1.4], "r²SCAN+rVV10": [-9.7, -5.6, -2.6], "optB88-vdW": [-3.4, -0.3, 1.8], "RPBE": [-5.9, -2.4, 0.1], "range": [6.3, 5.3, 4.4], "range_without_RPBE": [6.3, 5.3, 4.4]}}, "backward": {"rev-vdW-DF2_zero_point_change_to_the_top_eV": -0.1, "rev-vdW-DF2_prefactor_over_the_top_at_300_°C_per_s": "9.4e+11", "log10_rate_constant_per_s": {"rev-vdW-DF2": [8.3, 8.9, 9.4], "r²SCAN+rVV10": [7.2, 8.0, 8.6], "optB88-vdW": [8.2, 8.9, 9.3], "RPBE": [6.1, 7.1, 7.9], "range": [2.2, 1.8, 1.5], "range_without_RPBE": [1.1, 0.9, 0.8]}}}, "in_rev-vdW-DF2": {"apart": {"SiCl*": "Si to 3 Co and 4 Si", "H*": "H to 1 Co and 1 Si", "HCl*": "no bond to the slab", "Si*": "Si to 3 Co and 4 Si"}, "along_the_path": {"before": {"eV_against_the_top_on_the_structures_mesh": -0.91, "parting_Si1–Cl2_Å": 2.12, "forming_Cl2–H3_Å": 2.64, "bonded": "Si to 1 Co and 2 Si; H to 1 Co and 1 Si"}, "top": {"eV_against_the_top_on_the_structures_mesh": 0.0, "parting_Si1–Cl2_Å": 2.64, "forming_Cl2–H3_Å": 1.59, "bonded": "Si to 1 Co and 2 Si"}, "after": {"eV_against_the_top_on_the_structures_mesh": -0.41, "parting_Si1–Cl2_Å": 3.82, "forming_Cl2–H3_Å": 1.31, "bonded": "Si to 3 Co and 4 Si"}}, "at_the_top": {"bonds_to_the_slab_Å": {"Si1–Si(s)": [2.5, 2.5], "Si1–Co(s)": [2.59]}, "own_bonds_Å": {"Si1–Cl2": 2.64, "Cl2–H3": 1.59}, "bader_charge_e": 0.06, "bader_charges_e": {"Si1": 0.41, "Cl2": -0.46, "H3": 0.11}, "work_function_eV": {"clean": 5.15, "with_it": 5.34}, "d_band_centre_of_the_bonded_atoms_when_clean_eV": -1.26, "largest_move_of_a_slab_atom_Å": 0.14, "wavenumbers_cm-1": "800i 37 72 123 190 219 278 599 637", "structure_Å": "Si1 0.00 0.00 1.40; Cl2 -0.02 2.19 2.87; H3 -0.01 2.48 1.31; Co(s) 0.00 1.72 -0.54; Si(s) -1.97 0.67 0.01; Si(s) 1.97 0.67 0.01"}}, "run_times": ["a search for a fragment's poses with the learned potential PET-MAD (110 atoms): 160 s on 16 vCPUs (AMD EPYC).", "a search for a step's saddles with the learned potential PET-MAD (111 atoms): 2,621 s on 16 vCPUs (AMD EPYC).", "rev-vdW-DF2 search for a saddle and its ends in our DFT code, with the learned potential PET-MAD choosing the steps, 2 runs (111 atoms): 425 to 621 s each on 16 vCPUs (AMD EPYC).", "rev-vdW-DF2 relaxation of a slab in our DFT code (108 atoms): 32 s on 16 vCPUs (AMD EPYC).", "rev-vdW-DF2 single point on a slab in our DFT code, with a search for lower electronic states, 3 runs (108 to 111 atoms): 19 to 370 s each on 16 vCPUs (AMD EPYC).", "r²SCAN+rVV10 single point on a slab in our DFT code, with a search for lower electronic states, 2 runs (108 to 111 atoms): 115 to 156 s each on 16 vCPUs (AMD EPYC).", "optB88-vdW single point on a slab in our DFT code, with a search for lower electronic states, 2 runs (108 to 111 atoms): 45 to 73 s each on 16 vCPUs (AMD EPYC).", "RPBE single point on a slab in our DFT code, with a search for lower electronic states, 2 runs (108 to 111 atoms): 34 to 51 s each on 16 vCPUs (AMD EPYC).", "searches for saddles and their ends with a learned potential, and not DFT (111 atoms): 9 s on one shared H100.", "rev-vdW-DF2 force constants of an adsorbate by finite differences in our DFT code (111 atoms): 295 s on 16 vCPUs (AMD EPYC)."]}